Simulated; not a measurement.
{"formula": "BaCN2", "space_group": "R-3c", "property": "infrared spectrum", "method": {"name": "r²SCAN, from the harmonic vibrations at Γ and the Born charges", "program": "dft", "known_error": "In our tests of r²SCAN on 200 measured infrared and Raman lines of 41 crystals, half of the frequencies were within 1.6% and nine in ten within 7%, soft ones worst, but no intensity was compared with a measurement."}, "notes": ["By symmetry, the optical modes are 5A1g + 12Eg, seen in Raman spectra alone; 6A2u + 11Eu, seen in infrared spectra alone; and 5A1u + 7A2g, seen in neither.", "Only a few kinds of bond are examined in naming a mode's motion, so it may also stretch others.", "The lines are at their harmonic, transverse frequencies, and a negative one is imaginary. Stability away from Γ wasn't calculated. Intensities are areas, averaged over directions and for a mole of the formula as it's written. A relative one has the largest as 100, and is null where symmetry forbids the line. Brackets give the direction of the field that is absorbed. Only the main shares of the kinetic energy are given.", "The remaining notes are on the crystal's structure and ground state.", "A real form can lie above another if it is made at high pressure or temperature. DFT can also misrank two forms, as r²SCAN puts rutile above anatase, and hcp Co above bcc.", "The gap in r²SCAN is typically 20 to 30% too narrow, by our tests."], "caution": "Some of these results are doubtful; see the notes after them.", "values": {"infrared_active_lines": 17, "strongest_line_cm-1": null, "as_calculated_for_the_unstable_structure": {"strongest_line_cm-1": 1984, "its_intensity_km_per_mol": 2566, "total_intensity_km_per_mol": 4055, "highest_polar_longitudinal_frequency_cm-1": 2090, "lines": [{"frequency_cm-1": -33, "symmetry": "A2u (∥ c)", "relative_intensity": 0, "raman_active": false, "kinetic_energy": "Ba 60%, N 40%"}, {"frequency_cm-1": 32, "symmetry": "A2g", "relative_intensity": null, "raman_active": false, "kinetic_energy": "Ba 73%, N 19%"}, {"frequency_cm-1": 51, "symmetry": "Eg", "relative_intensity": null, "raman_active": true, "kinetic_energy": "Ba 88%"}, {"frequency_cm-1": 64, "symmetry": "Eu (⊥ c)", "relative_intensity": 0, "raman_active": false, "kinetic_energy": "Ba 88%"}, {"frequency_cm-1": 65, "symmetry": "Eg", "relative_intensity": null, "raman_active": true, "kinetic_energy": "Ba 75%, N 17%"}, {"frequency_cm-1": 67, "symmetry": "A2g", "relative_intensity": null, "raman_active": false, "kinetic_energy": "Ba 75%, N 17%"}, {"frequency_cm-1": 82, "symmetry": "Eu (⊥ c)", "relative_intensity": 0, "raman_active": false, "kinetic_energy": "Ba 74%, N 18%"}, {"frequency_cm-1": 89, "symmetry": "A1u", "relative_intensity": null, "raman_active": false, "kinetic_energy": "Ba 81%, N 16%"}, {"frequency_cm-1": 95, "symmetry": "A1g", "relative_intensity": null, "raman_active": true, "kinetic_energy": "Ba 96%"}, {"frequency_cm-1": 114, "symmetry": "Eg", "relative_intensity": null, "raman_active": true, "kinetic_energy": "Ba 96%"}, {"frequency_cm-1": 117, "symmetry": "A2u (∥ c)", "relative_intensity": 0, "raman_active": false, "kinetic_energy": "N 62%, Ba 34%"}, {"frequency_cm-1": 139, "symmetry": "A2g", "relative_intensity": null, "raman_active": false, "kinetic_energy": "N 45%, Ba 39%, C 16%", "motion": "shifts CN₂ groups"}, {"frequency_cm-1": 145, "symmetry": "Eu (⊥ c)", "relative_intensity": 6, "raman_active": false, "kinetic_energy": "N 52%, Ba 30%, C 18%", "motion": "shifts CN₂ groups"}, {"frequency_cm-1": 156, "symmetry": "Eg", "relative_intensity": null, "raman_active": true, "kinetic_energy": "N 79%, C 17%", "motion": "shifts CN₂ groups"}, {"frequency_cm-1": 159, "symmetry": "A2u (∥ c)", "relative_intensity": 3, "raman_active": false, "kinetic_energy": "N 65%, C 22%", "motion": "shifts CN₂ groups"}, {"frequency_cm-1": 160, "symmetry": "Eu (⊥ c)", "relative_intensity": 5, "raman_active": false, "kinetic_energy": "N 75%, C 16%", "motion": "shifts CN₂ groups"}, {"frequency_cm-1": 166, "symmetry": "Eg", "relative_intensity": null, "raman_active": true, "kinetic_energy": "N 57%, Ba 22%, C 21%", "motion": "shifts CN₂ groups"}, {"frequency_cm-1": 169, "symmetry": "A1u", "relative_intensity": null, "raman_active": false, "kinetic_energy": "N 66%, Ba 18%, C 16%", "motion": "shifts CN₂ groups"}, {"frequency_cm-1": 173, "symmetry": "Eg", "relative_intensity": null, "raman_active": true, "kinetic_energy": "N 79%"}, {"frequency_cm-1": 181, "symmetry": "A2g", "relative_intensity": null, "raman_active": false, "kinetic_energy": "N 92%", "motion": "turns CN₂ groups"}, {"frequency_cm-1": 189, "symmetry": "Eu (⊥ c)", "relative_intensity": 4, "raman_active": false, "kinetic_energy": "N 72%, C 16%"}, {"frequency_cm-1": 190, "symmetry": "A1g", "relative_intensity": null, "raman_active": true, "kinetic_energy": "N 68%, C 28%", "motion": "shifts CN₂ groups"}, {"frequency_cm-1": 201, "symmetry": "A2u (∥ c)", "relative_intensity": 8, "raman_active": false, "kinetic_energy": "N 59%, C 25%, Ba 16%", "motion": "shifts CN₂ groups"}, {"frequency_cm-1": 208, "symmetry": "Eu (⊥ c)", "relative_intensity": 0, "raman_active": false, "kinetic_energy": "N 81%", "motion": "turns CN₂ groups"}, {"frequency_cm-1": 217, "symmetry": "A2g", "relative_intensity": null, "raman_active": false, "kinetic_energy": "N 68%, C 26%", "motion": "shifts CN₂ groups"}, {"frequency_cm-1": 221, "symmetry": "Eg", "relative_intensity": null, "raman_active": true, "kinetic_energy": "N 74%, C 23%", "motion": "shifts CN₂ groups"}, {"frequency_cm-1": 248, "symmetry": "A1g", "relative_intensity": null, "raman_active": true, "kinetic_energy": "N 100%", "motion": "turns CN₂ groups"}, {"frequency_cm-1": 251, "symmetry": "Eu (⊥ c)", "relative_intensity": 0, "raman_active": false, "kinetic_energy": "N 87%", "motion": "turns CN₂ groups"}, {"frequency_cm-1": 273, "symmetry": "Eg", "relative_intensity": null, "raman_active": true, "kinetic_energy": "N 92%", "motion": "turns CN₂ groups"}, {"frequency_cm-1": 278, "symmetry": "A1u", "relative_intensity": null, "raman_active": false, "kinetic_energy": "N 88%", "motion": "turns CN₂ groups"}, {"frequency_cm-1": 660, "symmetry": "A2u (∥ c)", "relative_intensity": 0, "raman_active": false, "kinetic_energy": "C 71%, N 29%", "motion": "bends CN₂ groups"}, {"frequency_cm-1": 662, "symmetry": "A2g", "relative_intensity": null, "raman_active": false, "kinetic_energy": "C 70%, N 30%", "motion": "bends CN₂ groups"}, {"frequency_cm-1": 663, "symmetry": "Eg", "relative_intensity": null, "raman_active": true, "kinetic_energy": "C 69%, N 31%", "motion": "bends CN₂ groups"}, {"frequency_cm-1": 663, "symmetry": "Eu (⊥ c)", "relative_intensity": 0, "raman_active": false, "kinetic_energy": "C 70%, N 30%", "motion": "bends CN₂ groups"}, {"frequency_cm-1": 671, "symmetry": "Eg", "relative_intensity": null, "raman_active": true, "kinetic_energy": "C 71%, N 29%", "motion": "bends CN₂ groups"}, {"frequency_cm-1": 671, "symmetry": "Eu (⊥ c)", "relative_intensity": 0, "raman_active": false, "kinetic_energy": "C 70%, N 30%", "motion": "bends CN₂ groups"}, {"frequency_cm-1": 672, "symmetry": "A1g", "relative_intensity": null, "raman_active": true, "kinetic_energy": "C 70%, N 30%", "motion": "bends CN₂ groups"}, {"frequency_cm-1": 673, "symmetry": "A1u", "relative_intensity": null, "raman_active": false, "kinetic_energy": "C 70%, N 30%", "motion": "bends CN₂ groups"}, {"frequency_cm-1": 1290, "symmetry": "Eu (⊥ c)", "relative_intensity": 0, "raman_active": false, "kinetic_energy": "N 100%", "motion": "stretches C–N symmetrically"}, {"frequency_cm-1": 1290, "symmetry": "A1g", "relative_intensity": null, "raman_active": true, "kinetic_energy": "N 100%", "motion": "stretches C–N symmetrically"}, {"frequency_cm-1": 1290, "symmetry": "Eg", "relative_intensity": null, "raman_active": true, "kinetic_energy": "N 100%", "motion": "stretches C–N symmetrically"}, {"frequency_cm-1": 1291, "symmetry": "A1u", "relative_intensity": null, "raman_active": false, "kinetic_energy": "N 100%", "motion": "stretches C–N symmetrically"}, {"frequency_cm-1": 1984, "symmetry": "A2u (∥ c)", "relative_intensity": 100, "raman_active": false, "kinetic_energy": "C 71%, N 29%", "motion": "stretches C–N antisymmetrically"}, {"frequency_cm-1": 2013, "symmetry": "Eu (⊥ c)", "relative_intensity": 29, "raman_active": false, "kinetic_energy": "C 70%, N 30%", "motion": "stretches C–N antisymmetrically"}, {"frequency_cm-1": 2032, "symmetry": "A2g", "relative_intensity": null, "raman_active": false, "kinetic_energy": "C 70%, N 30%", "motion": "stretches C–N antisymmetrically"}, {"frequency_cm-1": 2036, "symmetry": "Eg", "relative_intensity": null, "raman_active": true, "kinetic_energy": "C 70%, N 30%", "motion": "stretches C–N antisymmetrically"}]}}, "structure": {"cell": {"a": 14.879, "c": 7.522}, "sites": [["Ba", "18e", 0.2084, 0, 0.25], ["C", "18e", 0.783, 0, 0.25], ["N", "36f", 0.0465, 0.2392, 0.8931]], "relaxed_in": "r²SCAN", "starting_structure": "a calculated one from the Materials Project"}, "ground_state": {"method": "r²SCAN", "program": "dft", "energy_above_hull_meV_per_atom": 53, "magnetic_order": "none"}, "notes_on_the_results": {"notes": ["No line or strength counts as a value, since the structure is unstable.", "The Born charges, as means over directions and each element's atoms, are 2.66 for Ba, 1.28 for C and −1.97 for N. A line's dipole needn't follow from the mean Born charges, since their principal values run from 2.14 to 3.13 for Ba, from −0.38 to 4.57 for C and from −3.61 to −1.01 for N.", "An imaginary frequency means that in r²SCAN the crystal would distort along that vibration. Moving the atoms along the vibration at 33i cm⁻¹ would lower the space group to R3c.", "The remaining notes are on the crystal's structure and ground state.", "The crystal lies 53 meV per atom above another structure of this formula, one from our own calculations in space group I4/mcm."]}, "run_times": {"this_property": ["r²SCAN DFPT Γ-point phonons, permittivity and Born charges with their ground state (24 atoms, 32 k-points, further k-points of its own for the field's response): 89 s on 16 vCPUs (AMD EPYC)."]}}